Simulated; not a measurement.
{"series": "Impurities in place of the oxide's cation in the middle of the oxide, in a stack of orthorhombic Hf₀.₅Zr₀.₅O₂ between TiN(111) electrodes, by the element", "what_changes": "the element", "about": "These values are gathered from the members' own records, and the series may have further members that aren't given here. A pair of members is compared in the methods that have both. The methods disagree on it if two put it in opposite orders, each by more than any stated margin, and it's otherwise too close to tell if one is within that margin. Signs are counted likewise. A percentage is null where the mean size is within the margin. Agreement between methods doesn't show that they're right.", "quantities": [{"quantity": "the formation energy at the electrode's Fermi level, with atoms from their elements, in eV", "methods_and_checks": ["Plane-wave PAW DFT, with waves that fade out about a cutoff of 510 eV and end at 561, a shifted 2×2×1 k-mesh and 0.2 eV of Gaussian smearing, extrapolated to none. The meta-GGA r²SCAN relaxed all the atoms, and so did the screened hybrid HSE06 for a defect that was put over 3.5 Å into the oxide. The other values, with the meta-GGA LAK's and the GGA PBEsol's, are single points on r²SCAN's structures. Each functional's last run had a search for lower electronic states, and a free spin unless a note says otherwise. A hybrid gives the oxide the widest gap of these, and is the least suited to the metal. Against 10 measured barriers for electrons, in stacks with stoichiometric interfaces, HSE06 was 1.34 eV off on average (42% of their size), mostly too low. That failed our check, as it did no better between like cases than predicting no change. Against 8 measured barriers for electrons, in stacks with oxidised interfaces, HSE06 was 0.80 eV off on average (25% of their size), mostly too low. That failed our check, as it did no better between like cases than predicting no change. A defect's shift of the barrier had the measured sign in 9 of 9 cases in HSE06, as a median over sites, though 7 of those medians were under 0.1 eV. No formation energy or size of a shift was checked. The cell is neutral, so any charge on the defect comes from the electrodes, whose Fermi level sets it. Every value is for this cell's 6.3 × 10¹³ defects per cm², with no correction to a lone defect. Inside the oxide that density favours smaller charges, lowers a positive defect's levels and raises a negative one's. No value has vibrations or temperature. The site lies 7.8 Å from the electrode's outer plane at interface 2, in the orthorhombic Hf₀.₅Zr₀.₅O₂, where Hf261 had seven O."], "members": [{"member": "Al", "note": "In LAK and r²SCAN the oxide's inner atoms hold a little charge at the Fermi level, in the tails of the electrode's states or in states of their own. With a free spin HSE06 makes a false magnet of this electrode (0.10 μB on its average atom), so its values here have no spin. In LAK and r²SCAN the spins of far atoms differ from the clean stack's, which adds noise to that energy.", "HSE06": 1.63, "LAK": 1.6, "r²SCAN": 1.67}, {"member": "La", "note": "In LAK and r²SCAN the oxide's inner atoms hold a little charge at the Fermi level, in the tails of the electrode's states or in states of their own. With a free spin HSE06 makes a false magnet of this electrode (0.10 μB on its average atom), so its values here have no spin. In LAK the spins of far atoms differ from the clean stack's, which adds noise to that energy.", "HSE06": -0.1, "LAK": 0.42, "r²SCAN": 0.11}], "agreement": {"margin": 0.05, "all methods": {"on_each_member's_sign": {"agree": 1, "disagree": 1}, "on_each_pair's_order": {"agree": 1, "disagree": 0}}, "LAK against HSE06": {"on_each_member's_sign": {"agree": 1, "disagree": 1}, "on_each_pair's_order": {"agree": 1, "disagree": 0}, "mean_difference": 0.245, "mean_absolute_difference_as_percent_of_the_mean_size": 31.8, "mean_absolute_difference_in_changes_between_members_as_percent_of_their_mean_size": 31.8}, "r²SCAN against HSE06": {"on_each_member's_sign": {"agree": 1, "disagree": 1}, "on_each_pair's_order": {"agree": 1, "disagree": 0}, "mean_difference": 0.125, "mean_absolute_difference_as_percent_of_the_mean_size": 14.5, "mean_absolute_difference_in_changes_between_members_as_percent_of_their_mean_size": 9.8}}}]}